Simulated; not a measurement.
{"formula": "SnGe2O6", "space_group": "C2/c", "property": "Seebeck coefficient against doping and temperature", "of": {"carriers": "holes"}, "method": {"name": "Boltzmann equation at a constant relaxation time, on HSE06's bands with spin–orbit coupling, as our own script fitted them to its levels and r²SCAN's", "program": "The DFT code and BoltzTraP2 26.3.1", "known_error": "In our only tests with gaps over 1 eV in r²SCAN, on three oxides and TiCoSb, whose gaps reach 2.2 eV, it fell short of all 14 measured coefficients, typically by a third."}, "notes": ["BoltzTraP2 interpolated the bands from 167 k-points that symmetry leaves distinct, and misses further points near the edges by about 1 meV.", "Each mass is that of one parabolic band with as many holes and the same conductivity or Seebeck coefficient.", "The values without an axis are for grains of all orientations side by side. In so low a symmetry the axes are the conductivity's principal ones, which are found anew at each doping and temperature.", "While one sign of carrier conducts, the coefficient depends on how the relaxation time changes with energy, and not on its length. The second set of values has scattering in proportion to the density of states, which in doped crystals missed measurements by more, nearly always falling short, and sometimes had the wrong sign.", "Doping only moves the Fermi level in the static crystal's bands, which is crude at 10²¹ per cm³. Phonon drag and polarons are left out, and whether the crystal can be so doped or so heated isn't calculated.", "The remaining notes are on the crystal's structure and ground state.", "The gap in r²SCAN is typically 20 to 30% too narrow, by our tests."], "caution": "Some of these results are doubtful; see the notes after them.", "values": {"net_doping_per_cm3": [1e+18, 1e+19, 1e+20, 1e+21], "seebeck_coefficient_microvolt_per_K": {"300 K": [687, 489, 296, 129], "600 K": [786, 588, 391, 201], "900 K": [840, 642, 444, 250]}, "seebeck_coefficient_with_scattering_by_density_of_states_microvolt_per_K": {"300 K": [604, 406, 214, 58], "600 K": [712, 514, 317, 131], "900 K": [776, 578, 380, 188]}, "seebeck_coefficient_by_axis_microvolt_per_K": {"best conducting": {"300 K": [674, 476, 283, 122], "600 K": [776, 577, 380, 190], "900 K": [824, 626, 428, 232]}, "second": {"300 K": [709, 511, 316, 138], "600 K": [803, 604, 407, 216], "900 K": [862, 664, 466, 272]}, "third": {"300 K": [704, 506, 312, 138], "600 K": [794, 596, 398, 207], "900 K": [850, 652, 454, 260]}}, "conductivity_over_relaxation_time_1e18_per_ohm_m_s": {"300 K": [0.0073, 0.073, 0.71, 5.9], "600 K": [0.0045, 0.045, 0.44, 3.9], "900 K": [0.003, 0.03, 0.3, 2.8]}, "conductivity_over_relaxation_time_by_axis_1e18_per_ohm_m_s": {"best conducting": {"300 K": [0.013, 0.13, 1.3, 9.8], "600 K": [0.0075, 0.074, 0.73, 6.4], "900 K": [0.0047, 0.047, 0.47, 4.3]}, "second": {"300 K": [0.0055, 0.055, 0.55, 5.1], "600 K": [0.0039, 0.039, 0.38, 3.5], "900 K": [0.0028, 0.028, 0.28, 2.7]}, "third": {"300 K": [0.0032, 0.031, 0.31, 2.8], "600 K": [0.0021, 0.021, 0.21, 1.9], "900 K": [0.0015, 0.015, 0.15, 1.4]}}, "fermi_level_below_the_valence_band_top_eV": {"300 K": [-0.14, -0.08, -0.02, 0.06], "600 K": [-0.36, -0.24, -0.12, 0.01], "900 K": [-0.6, -0.42, -0.24, -0.06]}, "conductivity_mass_in_electron_masses": {"300 K": [3.9, 3.9, 4.0, 4.8], "600 K": [6.3, 6.3, 6.4, 7.2], "900 K": [9.3, 9.3, 9.4, 10]}, "seebeck_mass_in_electron_masses": {"300 K": [4.5, 4.5, 4.6, 5.0], "600 K": [4.8, 4.8, 4.8, 4.8], "900 K": [4.9, 4.9, 4.9, 4.9]}, "highest_power_factor_over_relaxation_time_1e10_W_per_m_K2_s": {"300 K": 10, "600 K": 16, "900 K": 17}, "doping_at_that_power_factor_per_cm3": {"300 K": 7e+20, "600 K": 1e+21, "900 K": 1e+21}, "seebeck_coefficient_at_that_power_factor_microvolt_per_K": {"300 K": 151, "600 K": 201, "900 K": 250}, "gap_of_these_bands_eV": 4.22}, "structure": {"cell": {"a": 9.994, "b": 9.06, "c": 5.605, "beta": 109.53}, "sites": [["Sn", "4e", 0, 0.1014, 0.25], ["Ge", "8f", 0.1979, 0.4127, 0.2429], ["O", "8f", 0.1125, 0.07, 0.6367], ["O", "8f", 0.1306, 0.4908, 0.4617], ["O", "8f", 0.1507, 0.2291, 0.2036]], "relaxed_in": "r²SCAN", "starting_structure": "a calculated one from the Materials Project"}, "ground_state": {"method": "r²SCAN", "program": "dft", "energy_above_hull_meV_per_atom": 78, "magnetic_order": "none"}, "notes_on_the_results": {"notes": ["The bands are r²SCAN's, corrected by a fit to HSE06's own levels at 38 k-points. Near the edges the fit misses a point that is left out of it by about 7 meV, on average.", "The bands have a gap of 4.22 eV, against a gap of 3.06 eV in r²SCAN with spin–orbit coupling.", "Within 0.3 eV of their top, the valence bands have maxima at the zone-boundary point k = (1, 0, 0) (one valley), at the zone-boundary point k = (1, 0, 0) (one valley, 0.05 eV lower) and at a point near k = (0, 0.4, 0) (2 valleys, 0.15 eV lower). Here k is in the reciprocal axes of the conventional cell. Valleys with a barrier of under 15 meV between them count as one.", "The highest power factor is sought among the dopings of 10¹⁷ to 10²¹ per cm³ that give the coefficient the carriers' own sign, and leave the Fermi level within 0.5 eV of the gap. At 600 and 900 K it is still rising at one of those limits."]}, "run_times": {"this_property": ["r²SCAN+SOC single point with band energies, 6 runs (18 atoms, 36 k-points): from 12 s (bands at 8 k-points) to 33 s (bands at 61 k-points) on 16 vCPUs (AMD EPYC), summing to 2.2 min.", "Gaussian-process model of a hybrid's correction to the bands, 3 runs: 2 to 3 s each on 4 vCPUs (AMD EPYC), summing to 8 s.", "HSE06+SOC single point with band energies, 3 runs (18 atoms, 18 k-points, light settings): from 97 s (bands at 12 k-points) to 2.1 min (bands at 9 k-points) on 16 vCPUs (AMD EPYC), summing to 5.5 min.", "BoltzTraP2, band interpolation and Boltzmann transport (18 atoms, 15 bands, 167 irreducible k-points): 11 s on 4 vCPUs (AMD EPYC).", "BoltzTraP2, band interpolation and search for valleys (18 atoms, 15 bands, 167 irreducible k-points): 6 s on 4 vCPUs (AMD EPYC).", "Together these used 2.1 vCPU-hours."]}}